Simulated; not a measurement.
{"formula": "Ta2CoB2", "space_group": "Immm", "property": "electric field gradients and quadrupole couplings", "method": {"name": "r²SCAN", "program": "dft", "known_error": "In our tests on 74 crystals, none a known magnet or with a U, 83 quadrupole couplings lay typically 10% from the measured ones, but small ones can be far off, and in four salts with nearly degenerate d orbitals Fe's Mössbauer splittings were mostly 1.6 to 3 times too large."}, "notes": ["The gradients are for atoms at rest. Vzz is the tensor's principal value of largest size. A coupling is the size of eQVzz/h, for the isotope's tabulated quadrupole moment Q (Stone, IAEA, INDC(NDS)-0833, 2021).", "Spin–orbit coupling is left out, which can move the gradients at and beside Ta. In our tests it moved some heavy elements' by next to nothing, and Bi's in Bi₂Se₃ by over half.", "The gradients are those of the magnetic state, whose order, uneven filling of the orbitals or slight distortion can give a site a gradient or an asymmetry that the structure's symmetry forbids. Where it makes a site's atoms differ, the largest is given. An NQR line leaves out the hyperfine field of that order, which would split it.", "The remaining notes are on the crystal's structure and ground state.", "r²SCAN puts the magnetic metals Cr, Fe and Co too low in energy beside many of their compounds, so one that has been made can seem unstable, most of all where that element is among its competing phases.", "r²SCAN can give a metal moments that are too large, or that the real one lacks, and can choose the wrong order."], "caution": "Some of these results are doubtful; see the notes after them.", "structure": {"cell": {"a": 3.241, "b": 4.662, "c": 7.241}, "sites": [["Ta", "4i", 0, 0, 0.2924], ["Co", "2b", 0, 0.5, 0.5], ["B", "4g", 0, 0.2975, 0]], "relaxed_in": "r²SCAN", "starting_structure": "a calculated one from the Alexandria database"}, "values": {"sites": {"Ta": {"Vzz_1e21_V_per_m2": 2.43, "asymmetry": 0.95, "isotope": "181Ta", "quadrupole_coupling_size_MHz": 186, "highest_NQR_line_MHz": 36.0}, "Co": {"Vzz_1e21_V_per_m2": 2.19, "asymmetry": 0.77, "isotope": "59Co", "quadrupole_coupling_size_MHz": 22.2, "highest_NQR_line_MHz": 4.46}, "B": {"Vzz_1e21_V_per_m2": 0.5, "asymmetry": 0.54, "Vzz_axis": "along b (towards a neighbouring B)", "isotope": "11B", "quadrupole_coupling_size_MHz": 0.487, "highest_NQR_line_MHz": 0.255}}}, "ground_state": {"method": "r²SCAN", "program": "dft", "energy_above_hull_meV_per_atom": 29, "magnetic_order": "antiferromagnetic"}, "notes_on_the_results": {"notes": ["By Löwdin's projections, B's p orbital along the axis of Vzz holds 0.83 electrons, and the two across it 0.97 each on average. These counts move charge from anions to cations, so they compare only between sites with like neighbours, and to about 0.03 electron. In our tests an imbalance of under 0.2 electron followed the gradient poorly.", "At Ta and Co, a coarser mesh of k-points may change the gradient by up to a quarter, or by 0.04 × 10²¹ V/m² where it is small.", "Where the asymmetry is near 1, Vzz's sign and axis say little."]}, "run_times": {"this_property": ["r²SCAN single point with electric field gradients, 2 runs (10 atoms, spin-polarised): 64 s (1,764 k-points) and 1.9 min (3,780 k-points) on 16 vCPUs (AMD EPYC).", "r²SCAN single point (10 atoms, 960 k-points, spin-polarised): 51 s on 16 vCPUs (AMD EPYC).", "Together these used 61 vCPU-minutes."]}}